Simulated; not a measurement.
{"formula": "MnPd3", "space_group": "I4/mmm", "property": "relaxed structure and formation energy", "method": {"name": "r²SCAN", "program": "dft", "known_error": "On magnetic metals in our tests, it missed measured formation enthalpies by 0.08 eV per atom and volumes by 2% on average."}, "notes": ["A learned potential took the relaxation's first steps, and DFT finished it. No distortion of lower symmetry was looked for, except any that an order of spins or orbitals brings, so the crystal may be unstable against one.", "The hull is built from a list of measured and predicted phases of these elements, in the same method. Most of those were relaxed by a learned potential and then loosely by DFT, which in a few left the potential's cell as it was.", "In our tests the cohesive energies of 22 transition metals missed by 0.4 eV per atom on average, and a compound carries its elements' errors in proportion.", "The states at the Fermi level are averaged over about 0.1 eV.", "A label such as Pd1 counts that element's sites, in the structure's order.", "The relaxed crystal is itself among the listed phases, one from the Materials Project.", "r²SCAN can give a metal moments that are too large, or that the real one lacks, and can choose the wrong order."], "caution": "Some of these results are doubtful; see the notes after them.", "values": {"formation_energy_eV_per_atom": -0.364, "energy_above_hull_meV_per_atom": 0, "cohesive_energy_eV_per_atom": 4.25, "band_gap_eV": 0.0, "states_at_fermi_level_per_eV_per_atom": 0.77, "unenhanced_sommerfeld_coefficient_mJ_per_K2_per_mol_of_atoms": 1.82, "density_g_per_cm3": 10.46, "volume_Å3_per_atom": 14.86, "magnetic_order": "antiferromagnetic", "kind_of_order_is_decided_in_this_method": true, "net_moment_μB_per_formula_unit": 0.0, "dimensions_of_bonding": 3, "is_polar": false, "nearest_neighbours_Å": {"Mn–Pd": 2.75, "Pd–Pd": 2.76}, "neighbours": {"Mn": "12 Pd (4 at 2.75, 4 at 2.76 and 4 at 2.77 Å) [cuboctahedron]", "Pd1": "4 Mn at 2.75 Å and 8 Pd at 2.76 Å [cuboctahedron]", "Pd2": "8 Pd at 2.76 Å and 4 Mn at 2.77 Å [cuboctahedron]", "Pd3": "4 Mn at 2.76 Å and 8 Pd at 2.76 Å [cuboctahedron]"}, "shortest_distances_of_other_pairs_Å": {"Mn–Mn": 3.89}, "lowest_mixture_of_other_formulas": [{"formula": "Mn3Pd11", "space_group": "Cmmm", "share_of_atoms": 0.7, "formation_energy_eV_per_atom": -0.321, "structure_is_from": "our own calculations"}, {"formula": "MnPd2", "space_group": "Pnma", "share_of_atoms": 0.3, "formation_energy_eV_per_atom": -0.454, "structure_is_from": "the Materials Project"}], "energy_above_that_mixture_meV_per_atom": -4}, "measured": ["Measured at an unlisted temperature: a = 3.913 Å and c = 15.496 Å (Iwasaki et al., Journal of the Physical Society of Japan 31, 497, 1971; COD 1523902). The relaxed volume is 0.2% larger. In the measured cell, the relaxed fractional coordinates put every atom within 0.01 Å of its measured place.", "The measured magnetic order is antiferromagnetic, with k = (0, 0, 1), at 10 K, by neutron diffraction, on a powder (Rodic et al., Solid State Communications, 1991).", "The measured ordered moment of its Mn atoms is 4 ± 0.2 μB, by neutron diffraction, on a polycrystal (from a paper on the web site osti.gov).", "The measured Néel temperature is 200 K, with a long-range order parameter of 0.85, by neutron diffraction, on a powder (Rodic et al., Solid State Communications, 1991).", "A real order can be non-collinear, or repeat over a longer distance than any of the few arrangements that are calculated.", "An ordered moment that is measured by neutrons includes the orbital part, and in an antiferromagnet is lowered by zero-point fluctuations of the spins, while a calculated one is the spin within a sphere.", "Measured: volume 14.83 Å³/atom (diffraction)."], "structure": {"cell": {"a": 3.897, "c": 15.656}, "sites": [["Mn", "4e", 0, 0, 0.1243], ["Pd", "4c", 0, 0.5, 0], ["Pd", "4d", 0, 0.5, 0.25], ["Pd", "4e", 0, 0, 0.3749]], "relaxed_in": "r²SCAN", "before_relaxation": {"source": "a measured one from the Crystallography Open Database", "space_group": "I4/mmm", "cell": {"a": 3.913, "c": 15.496}, "sites": [["Mn", "4e", 0, 0, 0.1247], ["Pd", "4c", 0, 0.5, 0], ["Pd", "4d", 0, 0.5, 0.25], ["Pd", "4e", 0, 0, 0.3745]]}}, "notes_on_the_results": {"notes": ["The formation energy is relative to antiferromagnetic δ-Mn (lower in r²SCAN than its usual form) and fcc Pd (ferromagnetic in r²SCAN, unlike the real metal; the moments lower it by about 10 meV per atom).", "Another structure of this formula, one built by analogy with a form of MnPt₃, in space group Pm-3m, lies 4 meV per atom above the crystal, which counts as a tie, and has nearly the same volume."]}, "run_times": {"relaxation_and_ground_state": ["r²SCAN single point, 9 runs (spin-polarised): from 13 s (8 atoms, 64 k-points) to 84 s (16 atoms, 196 k-points, light settings) on 4 vCPUs, summing to 6.7 min.", "r²SCAN single point, 7 runs (16 atoms, spin-polarised): from 9 s (200 k-points, light settings) to 1.7 min (392 k-points) on 16 vCPUs, summing to 5.1 min.", "r²SCAN relaxation, 3 runs (spin-polarised, 5 steps): from 35 s to 4.3 min (both of those: 16 atoms, 196 k-points) on 16 vCPUs, summing to 5.7 min.", "r²SCAN single point with band energies (16 atoms, 392 k-points, bands at 111 k-points, spin-polarised): 80 s on 16 vCPUs (Intel Xeon).", "Together these used 3.7 vCPU-hours."]}}